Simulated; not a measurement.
{"formula": "CsPbLaO3", "space_group": "P2_1/m", "property": "band gap", "method": {"name": "HSE06, without phonons or spin–orbit coupling, but for the values that name the coupling", "program": "dft", "known_error": "In our tests on 150 semiconductors to which it gave 1 to 4 eV, HSE06 missed the measured gap by 0.3 eV on average, and was up to about 1 eV too narrow in ionic ones."}, "notes": ["HSE06's band edges were sought on its k-mesh, at points where the ground state's bands lie at or near their edges, and where its own levels pointed to a narrower gap. So a place that symmetry doesn't fix is usually taken from those bands, and is only rough.", "The change that spin–orbit coupling makes to the gap is from HSE06 made self-consistent with it.", "In our tests on 16 gaps under 4 eV, HSE06 with the coupling was 0.2 eV narrower than measured on average, and it can be 1 eV narrower in an ionic crystal.", "Coordinates of k are in the reciprocal axes of the conventional cell."], "caution": "The crystal's structure or ground state is in some doubt; see the notes after the results.", "structure": {"cell": {"a": 7.471, "b": 3.722, "c": 9.018, "beta": 89.59}, "sites": [["Cs", "2e", 0.0848, 0.25, 0.1872], ["Pb", "2e", 0.7264, 0.25, 0.4786], ["La", "2e", 0.4242, 0.25, 0.8343], ["O", "2e", 0.1785, 0.25, 0.6631], ["O", "2e", 0.4885, 0.25, 0.3331], ["O", "2e", 0.6704, 0.25, 1.0123]], "relaxed_in": "r²SCAN+rVV10", "starting_structure": "a calculated one from the Alexandria database"}, "values": {"band_gap_eV": 3.76, "gap_type": "indirect", "valence_top_at": "near k = (0.5, 0, 0.22)", "conduction_bottom_at": "zone-boundary point k = (0, 0, 0.5)", "least_direct_gap_eV": 3.82, "least_direct_gap_at": "zone-boundary point k = (0, 0, 0.5)", "band_gap_with_spin_orbit_eV": 3.65, "least_direct_gap_with_spin_orbit_eV": 3.71}, "ground_state": {"method": "r²SCAN+rVV10", "program": "dft", "energy_above_hull_meV_per_atom": 63, "band_gap_eV": 3.1, "band_gap_with_spin_orbit_eV": 2.98, "magnetic_order": "none"}, "notes_on_the_results": {"notes": ["The remaining notes are on the crystal's structure and ground state.", "The crystal's relaxation moved far from the starting structure.", "The crystal's strongest bonds, judged by their lengths, formed layers before its relaxation, and now form a three-dimensional network."]}, "run_times": {"this_property": ["HSE06 single point with band energies, 2 runs (12 atoms): 15 s (18 k-points, bands at 3 k-points) and 24 s (30 k-points, bands at 8 k-points) on 16 vCPUs (Intel Xeon).", "HSE06+SOC single point with band energies (12 atoms, 18 k-points, bands at 3 k-points): 92 s on 16 vCPUs (Intel Xeon).", "Together these used 35 vCPU-minutes."]}}